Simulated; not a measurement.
{"material": "amorphous Ni₅₇Zr₃₅Si₈", "nominal_atomic_percent": {"Ni": 57.0, "Si": 8.0, "Zr": 35.0}, "how_its_cells_were_made": "The learned potential PET-MAD-S 1.6 cooled 6 melts of about 100 atoms (starting temperature 2200 to 2400 K) at 24 to 26 K/ps, with its pressure corrected to DFT's, to 45% of their starting temperature, and then to 300 K in a few ps. VASP, in r²SCAN at one k-point, without spin, then relaxed each glass's atoms and volume at 0 K. So fast a quench leaves more disorder than a real glass has, and the composition may really crystallise or unmix.", "cell": "Number 5 of 6. One cell's values scatter about the glass's.", "atoms_in_the_cell": {"Ni": 57, "Si": 8, "Zr": 35}, "structure": {"method": "A learned potential's quench, relaxed in r²SCAN by VASP.", "cubic_cell_side_angstrom": 11.374, "positions_angstrom": {"Ni": [[4.8, 9.25, 2.91], [2.29, 2.13, 7.19], [1.07, 1.29, 9.73], [5.1, 2.07, 7.36], [11.27, 3.13, 10.88], [7.05, 5.31, 1.05], [7.28, 4.34, 10.26], [4.57, 11.12, 4.66], [3.75, 8.72, 6.73], [6.5, 1.1, 0.72], [2.0, 0.43, 5.33], [7.22, 6.74, 10.38], [7.98, 9.18, 2.18], [4.38, 5.47, 1.86], [0.87, 6.13, 10.08], [7.95, 5.41, 5.57], [5.45, 2.0, 2.8], [10.49, 6.19, 8.42], [10.19, 2.35, 7.01], [2.21, 2.33, 0.55], [10.94, 9.84, 5.78], [3.16, 5.21, 9.23], [10.39, 7.93, 10.25], [8.8, 7.33, 1.01], [5.44, 8.53, 10.3], [9.52, 3.81, 8.99], [5.07, 5.61, 10.72], [6.31, 2.2, 9.79], [5.46, 4.25, 8.58], [5.88, 9.56, 7.92], [8.5, 9.35, 4.81], [10.02, 1.52, 9.4], [10.27, 1.79, 3.02], [2.98, 7.5, 2.11], [7.36, 7.63, 6.61], [7.88, 2.23, 2.6], [0.36, 11.21, 3.76], [5.57, 6.1, 5.65], [10.1, 10.62, 9.96], [5.99, 10.15, 0.96], [10.31, 9.47, 0.82], [0.82, 5.52, 6.21], [6.6, 1.91, 5.03], [3.74, 4.79, 4.31], [1.59, 9.63, 7.12], [10.82, 8.85, 8.09], [3.12, 7.22, 10.63], [3.14, 6.82, 5.58], [0.95, 7.89, 5.53], [3.47, 9.26, 9.05], [10.45, 6.2, 2.37], [9.5, 10.89, 2.79], [1.3, 9.83, 1.82], [10.34, 5.27, 4.49], [8.61, 11.37, 0.75], [8.64, 7.8, 8.64], [1.52, 1.7, 3.01]], "Si": [[10.1, 4.64, 6.76], [3.15, 3.38, 2.54], [8.04, 0.46, 9.91], [6.12, 3.9, 6.24], [4.6, 6.94, 3.71], [2.79, 0.29, 10.69], [6.36, 0.1, 6.36], [8.76, 4.54, 2.27]], "Zr": [[3.38, 4.58, 6.82], [0.09, 0.55, 0.87], [7.74, 5.47, 8.08], [7.76, 2.16, 7.72], [0.61, 2.87, 5.22], [6.84, 11.22, 3.23], [5.05, 7.07, 8.3], [1.78, 7.18, 8.01], [6.12, 4.36, 3.43], [9.41, 0.44, 5.14], [1.54, 5.99, 3.64], [3.9, 2.17, 4.94], [9.9, 7.37, 6.15], [10.69, 8.73, 3.34], [0.66, 7.47, 0.85], [5.8, 8.92, 5.32], [8.71, 2.59, 0.16], [2.52, 9.41, 4.24], [2.4, 4.87, 0.28], [5.4, 11.22, 10.0], [0.73, 3.87, 8.56], [8.48, 10.1, 7.58], [5.26, 3.29, 0.52], [7.98, 9.21, 10.76], [5.88, 7.51, 1.22], [3.64, 0.5, 2.05], [9.71, 5.46, 11.01], [8.77, 3.27, 4.76], [0.23, 0.31, 7.55], [7.92, 6.99, 3.62], [1.04, 9.63, 9.96], [3.61, 11.27, 7.38], [3.53, 2.59, 9.44], [3.46, 9.33, 0.5], [0.06, 3.69, 2.0]]}}, "density": {"method": "The volume that VASP's r²SCAN gave after the learned potential's quench.", "known_error": "Against 31 measured amorphous metals it was 3% high on average, and its root-mean-square error in a change was 9%.", "g_per_cm3": 7.63}, "resistivity": {"method": "Calculated by the Kubo–Greenwood formula, in r²SCAN without spin, by our plane-wave PAW DFT code, at 500 eV on a shifted 3×3×3 mesh. The formula's delta function is broadened to a half-width of 0.1 eV at 1/e of its height. The conductivity is averaged over the axes. The structure is VASP's relaxed one, with no thermal motion, so the temperature enters only by the Fermi function. Spin–orbit coupling, localisation beyond the cell, and a real sample's impurities, voids and surfaces are left out.", "known_error": "It narrowly missed our bar on 93 measured amorphous metals with under 40% of Mn, Fe and Co. It was about 10% low on average, and the root-mean-square error of the logarithm was 26% (32% among films), against 53% for one constant. By a split made afterwards, the 71 that are based on transition metals give 21% against 28%, with 83% of clearly different pairs in the right order, where our bar is 85%. All ten that measure over 300 µΩ cm came out at 0.4 to 0.7 of that. Only one of the 93 held nitrogen, and none was a boride or phosphide of an early transition metal.", "at_300_k_microohm_cm": 173.0, "at_other_broadenings_microohm_cm": {"0.05 eV": 167.0, "0.2 eV": 170.0, "0.4 eV": 162.0}, "notes_on_the_results": {"cautions": ["Among the checked alloys that were calculated at 100 to 200 µΩ cm, one constant did as well as this method (22%), so a small difference from another such alloy may not be real."]}}, "density_of_states": {"method": "Our sums over the same levels, in r²SCAN without spin, by our plane-wave PAW DFT code, each broadened by exp(−x²/s²) with s = 0.15 eV, and counting both spins.", "known_error": "It wasn't checked against measurements. A measured Sommerfeld coefficient is larger than the bare one, by the electrons' coupling to vibrations and spins.", "at_the_fermi_level_per_ev_and_atom": 0.69}, "run_times": ["r²SCAN ground state and Kubo–Greenwood sums in our DFT code (100 atoms): 266 s on 16 vCPUs (AMD EPYC)."]}